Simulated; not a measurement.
{"formula": "Rb4AuHCl2", "space_group": "P2/m", "property": "refractive index and optical absorption", "method": {"name": "r²SCAN+rVV10 by independent particles, moved to HSE06's gap, without excitons, local fields, phonons or spin–orbit coupling", "program": "dft", "known_error": "In our tests on 54 crystals with direct gaps over 1.2 eV, it missed the refractive index measured below the gap by 3% on average, while Abbe numbers were about a quarter too high, and absorption near the edge was often only half the measured."}, "notes": ["If p, d or f levels of Au form a band edge, spin–orbit coupling mixes them, which can brighten a weak or forbidden transition, though not one that parity forbids, and can shrink the spread between polarisations.", "The onsets share the error of HSE06's gap. In our tests on 150 semiconductors to which it gave 1 to 4 eV, HSE06 missed the measured gap by 0.3 eV on average, and was up to about 1 eV too narrow in ionic ones.", "Coordinates of k are in the reciprocal axes of the conventional cell.", "The remaining notes are on the crystal's structure and ground state.", "In our tests on compounds of Rh, Ir, Pd, Pt or Au with oxygen or a halogen, the gap in r²SCAN+rVV10 was typically 30 to 50% narrower than HSE06's, which may itself be too wide."], "caution": "Some of these results are doubtful; see the notes after them.", "values": {"refractive_index_at_long_wavelengths": 1.71, "electronic_permittivity": 2.92, "refractive_index_at_589_nm": 1.77, "refractive_index_at_589_nm_by_polarisation": {"nearly perpendicular to the bc plane": 1.75, "at 3° from c": 1.77, "along b": 1.78}, "birefringence_at_long_wavelengths": 0.02, "birefringence_at_589_nm": 0.032, "abbe_number": 16, "onset_of_direct_absorption_at_1_per_μm_eV": 3.63, "onset_above_band_gap_eV": 0.15, "onset_of_direct_absorption_at_10_per_μm_eV": 4.18, "direct_absorption_at_589_nm_per_μm": 0, "efficiency_of_an_ideal_solar_cell_0.5_μm_thick_by_direct_absorption_percent": 0.8}, "structure": {"cell": {"a": 8.026, "b": 4.597, "c": 8.03, "beta": 109.19}, "sites": [["Rb", "2m", 0.2437, 0, 0.7354], ["Rb", "2n", 0.2534, 0.5, 0.265], ["Au", "1a", 0, 0, 0], ["H", "1f", 0, 0.5, 0.5], ["Cl", "1e", 0.5, 0.5, 0], ["Cl", "1g", 0.5, 0, 0.5]], "relaxed_in": "r²SCAN+rVV10", "starting_structure": "a calculated one from the Alexandria database"}, "ground_state": {"method": "r²SCAN+rVV10", "program": "dft", "energy_above_hull_meV_per_atom": 57, "magnetic_order": "none"}, "notes_on_the_results": {"notes": ["Every transition is moved up by 0.63 eV, which makes the least direct gap 3.51 eV, as in HSE06. The band gap in HSE06 is 3.49 eV, and without phonons nothing is absorbed between the two.", "The transition across r²SCAN+rVV10's least direct gap, at the zone-boundary point k = (0, 0.5, 0.5), is weak: its Kane energy 2|p|²/m is 0.27 eV, as a mean over polarisations. The first transition at that point whose mean Kane energy is 1 eV or more lies 0.71 eV higher.", "Some polarisation reaches 1 per μm at 3.54 eV, and at 4.29 eV all of them do, a spread of 0.76 eV. The first polarisation lies at 12° from c and the last nearly perpendicular to the bc plane, 74° apart.", "Up to 11 eV, the mean ε₂, smoothed by 0.1 eV, has peaks of 2.7 at 4.5 eV, 4.7 at 5.5 eV, 2.5 at 6.3 eV and 2.0 at 8.4 eV.", "Spin–orbit coupling, which is left out, narrows the least direct gap by 0.10 eV, and may move the onsets by as much."]}, "run_times": {"this_property": ["HSE06 single point with band energies (8 atoms, 45 k-points, bands at 7 k-points): 17 s on 16 vCPUs (Intel Xeon).", "r²SCAN+rVV10 single point with independent-particle optics (8 atoms, 54 k-points, 84 bands, k·p interpolation between the k-points): 27 s on 4 vCPUs (Intel Xeon).", "r²SCAN+rVV10 single point with independent-particle optics (8 atoms, 54 k-points, 1 k-point for the optics, 20 empty bands): 26 s on 4 vCPUs (Intel Xeon).", "Together these used 8.1 vCPU-minutes."]}}